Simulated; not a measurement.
{"formula": "Sc(H2PO4)3", "space_group": "R3c", "property": "large polarons", "method": {"name": "r²SCAN, by Fröhlich's model and Feynman's solution of it, from the band masses, the Born charges and the vibrations at Γ", "program": "dft", "known_error": "In our tests on six simple semiconductors and halides, the electrons' coupling lay within 20% of the value that follows from measurements in five (listed by Devreese, arXiv:cond-mat/0004497) and was half of it in CuCl (whose measured phonon we took from memory), and holes, edges of d or f bands and compounds of Pb, Bi or Po weren't tested."}, "notes": ["Masses are in electron masses, at the polar phonons' energy from each band edge, and α is the Fröhlich coupling. The model leaves out short-range forces, which can trap a carrier whatever its α.", "Here k is in the reciprocal vectors of the cell that is given.", "The remaining notes are on the crystal's structure and ground state.", "The gap in r²SCAN is typically 20 to 30% too narrow, by our tests."], "structure": {"cell": {"a": 8.3, "c": 26.02}, "sites": [["Sc", "6a", 0, 0, -0.0006], ["H", "18b", -0.0162, 0.4967, 0.019], ["H", "18b", 0.0526, 0.2615, 0.7622], ["P", "18b", 0.0105, 0.3314, 0.5836], ["O", "18b", 0.0327, 0.5022, 0.9498], ["O", "18b", 0.0541, 0.2285, 0.544], ["O", "18b", 0.1604, 0.4371, 0.622], ["O", "18b", 0.1798, 0.3813, 0.8889]], "relaxed_in": "r²SCAN", "starting_structure": "a calculated one from the Materials Project"}, "values": {"electron_frohlich_coupling": null, "electron_polaron_binding_meV": null, "electron_polaron_mass_m_e": null, "hole_frohlich_coupling": 9.19, "hole_polaron_binding_meV": null, "hole_polaron_mass_m_e": null, "mean_longitudinal_polar_phonon_meV": 73}, "ground_state": {"method": "r²SCAN", "program": "dft", "energy_above_hull_meV_per_atom": 0, "magnetic_order": "none"}, "notes_on_the_results": {"notes": ["ε∞ is 2.33 and ε₀ is 5.15, and 1/ε∞ − 1/ε₀, as a mean over directions, is 0.235. The longitudinal polar modes that screen most lie between 32 and 163 meV. One mean stands for them only roughly.", "Electrons, at Γ: the conductivity mass is 7.1, and α uses ⟨√m⟩² = 4.8, over 3 bands. Summed over the polar modes, α is 7.65, and with a mean phonon of 73 meV the length √(ħ/2mω) is 3.3 Å. The polaron is bound by 663 meV, and its mass is 170. The bands' mixing, which is left out, would make the polaron heavier. By direction and band, the masses run from about 2.2 to 15 or more, so one mass stands for them only roughly. The polaron's binding and mass are unsure, since so strongly coupled a carrier may well trap itself and hop, which a large polaron's model doesn't describe. Many carriers would lie further from the edge than the band was followed, so the conductivity mass and the polaron's mass are rough. None of these numbers for the electrons counts as a value, since in some directions their band turns back short of the energy at which its mass is fitted, so that the fitted masses jump from one direction to the next, and since in r²SCAN another valley at the zone-boundary point k = (0, 0.5, 1), or a flat stretch of the band, lies within 0.05 eV of their edge, and the model leaves that out.", "Holes, at Γ: the conductivity mass is 9.7, and α uses ⟨√m⟩² = 7.0. Summed over the polar modes, α is 9.19, and with a mean phonon of 73 meV the length √(ħ/2mω) is 2.7 Å. The polaron is bound by 863 meV, and its mass is 700. The polaron's binding and mass count as no value, since so strongly coupled a carrier may well trap itself and hop, which a large polaron's model doesn't describe. Many carriers would lie further from the edge than the band was followed, so the conductivity mass and the polaron's mass are rough.", "Each band within 0.12 eV of an edge is calculated out to 0.4 Å⁻¹ from it, and interpolated smoothly between the calculated directions. The conductivity mass is from the carriers' mean squared speed in those bands, by Boltzmann's weights. Their kT is set to two fifths of the phonons' energy, so that a parabolic band's current would be carried at that energy.", "For the coupling and the range of masses, a band is taken as a parabola in each direction, which understates α and the polaron's mass where it flattens further out. Where it doesn't reach the phonons' energy, the parabola is fitted where it comes nearest to that, and is rough. In the coupling, a split-off band counts by its Boltzmann factor at 300 K, or is left out if it's over 0.04 eV away and flat in some direction. A polaron's mass is the conductivity mass times the factor that Feynman's whole solution gives for the ellipsoid that best fits its band."]}, "run_times": {"this_property": ["r²SCAN DFPT Γ-point phonons, permittivity and Born charges with their ground state (44 atoms, 25 k-points, further k-points of its own for the field's response): 2.1 min on 16 vCPUs (Intel Xeon).", "r²SCAN single point with band energies, 4 runs (44 atoms, 25 k-points): from 6 s (bands at 5 k-points) to 61 s (bands at 56 k-points) on 16 vCPUs, summing to 99 s.", "Together these used 60 vCPU-minutes."]}}